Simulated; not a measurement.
{"formula": "VPdPtAu", "space_group": "P4mm", "property": "Bader charges", "method": {"name": "r²SCAN, with Bader's analysis of the density", "program": "our DFT code", "known_error": "In our tests on over 100 crystals, our DFT code's and VASP's mean charges of an element differed by 0.01 e in the median, and by about 0.3 e at most, in perchlorates, where our DFT code's match a calculation with all the electrons."}, "notes": ["A Bader charge is not an oxidation state: in a salt it's usually smaller, and in an alloy it also counts how the atoms share the space.", "Our own script averages the atoms' charges, and gives any maximum of the density on a bond between two like atoms of a non-metal or metalloid to those atoms.", "Electrons between the atoms, as in an electride, count as an atom's unless the density has a maximum there.", "The values leave out spin–orbit coupling.", "The remaining notes are on the crystal's structure and ground state.", "r²SCAN can give a metal moments that are too large, or that the real one lacks, and can choose the wrong order."], "caution": "The crystal's structure or ground state is in some doubt; see the notes after the results.", "structure": {"cell": {"a": 2.781, "c": 7.95}, "sites": [["V", "1a", 0, 0, 0], ["Pd", "1b", 0.5, 0.5, 0.2306], ["Pt", "1b", 0.5, 0.5, 0.7774], ["Au", "1a", 0, 0, 0.4992]], "relaxed_in": "r²SCAN", "starting_structure": "a calculated one from the Alexandria database"}, "values": {"mean_charges_e": {"V": 1.2, "Pd": -0.46, "Pt": -0.63, "Au": -0.11}, "mean_basin_volumes_Å3": {"V": 9.7, "Pd": 16.6, "Pt": 17.8, "Au": 17.4}}, "ground_state": {"method": "r²SCAN", "program": "our DFT code", "energy_above_hull_meV_per_atom": 73, "magnetic_order": "antiferromagnetic"}, "notes_on_the_results": {"notes": ["The remaining notes are on the crystal's structure and ground state.", "In its magnetic order, a distortion strains the crystal by up to 0.6%, which is averaged out in the structure that is given."]}, "run_times": {"this_property": ["Our DFT code, r²SCAN single point with Bader charges (8 atoms, 1,728 k-points, spin-polarised): 2.0 min on 16 vCPUs (AMD EPYC)."]}}